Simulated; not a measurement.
{"property": "XPS core-level shifts at a defect", "host": "4H-SiC", "formula": "SiC", "space_group": "P6_3mc", "defect": "B on a site of Si next to B on a site of Si", "symbol": "B_Si–B_Si(0)", "charge": 0, "series": ["Core-level shifts of B in 4H-SiC"], "method": "Every value is calculated by DFT, and not measured, in the plane-wave PAW program VASP 6.6.1. The cell has 160 sites, on a lattice from r²SCAN in our DFT code, with one mean-value k-point, a cutoff of 410 eV and the PAW files B_GW, C and Si_GW. The start is the lowest state of this charge in an earlier search of many sites, shapes and spins, in r²SCAN and HSE06. Its relaxation is in the meta-GGA r²SCAN, as a closed shell. That state's bonds, charges and core levels are used to choose at most three atoms, within 5.5 Å of the defect. On that structure, r²SCAN, the screened hybrid HSE06 and the GGA PBEsol give each one's binding energy as the difference of two total energies (ΔSCF), without and with a whole core hole. Its electron leaves the cell, the valence electrons relax, and the atoms and the other core electrons are held. The hole has no spin, and there is no spin–orbit coupling. Such an energy holds a constant of the PAW file, so only its shift is given, from a reference in the same supercell. Our own code aligns each cell with the perfect one by its far atoms' core levels, and takes out the potential of a charged defect's images, as Kumagai and Oba's point charges (Phys. Rev. B 89, 195205) in the crystal's calculated static permittivity. Bader charges are from critic2, with the smooth valence density summed in the whole density's basins, so they can differ from all-electron ones. The warm-ups start from neutral atoms' density, which in a charged cell draws a harmless warning from VASP's mixer (BRMIX).", "definitions": "A positive shift is to a higher binding energy. It's that between two peaks of one sample, with one Fermi level, in the limit of few defects. A defect that moves the Fermi level also moves all the peaks together, which isn't counted. A charged defect's own potential is counted, with no screening by free carriers or by a nearby defect of the other sign. The initial-state part is from the Kohn–Sham core level in the ground state, and the screening part is the rest, which is negative where the electrons screen the hole better than at the reference. The final state is the one that an SCF with a closed shell reached, and there are no satellites, widths or intensities. Few atoms lie beside a dilute defect, so a shift doesn't show that its peak could be seen. A small v is a vacancy.", "lab_check": "This method missed its lab check, whose mark was a mean miss of 25%. On 36 shifts of a host's atom with one or two known bonds changed, r²SCAN's mean miss was 0.63 eV, or 56% of the measured shifts' mean size (59% in HSE06 and 52% in PBEsol). Of the 34 that were measured at 0.3 eV or more, it gave 33 the right sign and 1 almost no shift, but it gave the smaller shift of Si–H in silicon the wrong sign. All are lines of O, C, Si, Ge or As, so no metal's line was checked, and none was measured at a lone defect in a bulk crystal. They are of the same bond at a surface, at an interface or in a film, where its strain, screening and charge differ. Our shift was too large in 13 of the 14 where our defect was charged (mostly O–H), and too small in 15 of the 22 where it was neutral. On 6 shifts between two forms of a guest, mostly in heavily doped or implanted samples, r²SCAN's mean miss was 2.55 eV (89%), with every sign right. Most of that miss is from two shifts in SiO₂ between forms of opposite charge, which it made about 2.5 times too large.", "known_error": "In our tests in r²SCAN, a cell about twice as large moved 35 shifts at 16 charged defects by a mean 0.02 eV (1.5% of their mean size) and at most 0.08, and 12 shifts at 6 neutral ones by a mean 0.04 eV (6%) and at most 0.15, at a deep defect in silicon. A cutoff of 600 eV with harder PAW files for the light elements moved 20 shifts by a mean 0.01 eV (0.7%). Like atoms' core levels in the perfect cells differ by up to 0.04 eV, and mostly by under 0.01, so a shift of under 0.1 eV means little. Searching 61 defects again, with three times the random moves, found a lower state at 7 of their 183 stable charges (4%).", "notes": ["In our test on one pair of gas molecules, the frozen core of this PAW file for B made the B 1s shift 7% larger than all-electron ΔSCF's in PySCF."], "lines": [{"line": "B 1s", "atom": "B1", "which": "the defect's own B", "neighbours_in_r²SCAN": "4 C at 1.60 to 1.98 Å", "Bader_charge_in_r²SCAN_e": 1.71, "against": "the line of B_Si(-1) in the same crystal", "shift_eV": {"r²SCAN": 0.46, "HSE06": 0.51, "PBEsol": 0.4}, "agreement_between_methods": "The three methods agree on the sign. They span 0.11 eV, or 24% of their mean size.", "parts_in_r²SCAN_eV": {"initial_state": 0.39, "screening": 0.07}, "alignment_and_images_included_in_r²SCAN_eV": 0.26, "reference_sites_in_r²SCAN": [{"neighbours": "4 C at 1.77 to 1.78 Å", "Bader_charge_e": 1.7}]}, {"line": "B 1s", "atom": "B2", "which": "the defect's own B", "neighbours_in_r²SCAN": "3 C at 1.63 to 1.64 Å", "Bader_charge_in_r²SCAN_e": 1.78, "against": "the line of B_Si(-1) in the same crystal", "shift_eV": {"r²SCAN": 0.87, "HSE06": 1.01, "PBEsol": 0.75}, "agreement_between_methods": "The three methods agree on the sign. They span 0.26 eV, or 30% of their mean size.", "parts_in_r²SCAN_eV": {"initial_state": 0.88, "screening": -0.01}, "alignment_and_images_included_in_r²SCAN_eV": 0.26, "reference_sites_in_r²SCAN": [{"neighbours": "4 C at 1.77 to 1.78 Å", "Bader_charge_e": 1.7}]}, {"line": "C 1s", "atom": "C3", "which": "the C whose bonds the defect changes most, or one of several such, which is on or near a site of its own, 1.6 Å from the nearest part of the defect", "neighbours_in_r²SCAN": "1 B at 1.60 Å and 2 Si at 1.90 to 1.91 Å", "Bader_charge_in_r²SCAN_e": -1.91, "against": "the line of C on the same kind of site in the perfect crystal", "no_value": {"r²SCAN": "With the core hole, the far atoms feel about half of the usual charge or less, by a rough test of ours. So unless a filled defect level is only polarised, the valence band may have given the defect much of an electron, leaving a hole spread over the cell, whose energy this cell can't give."}}], "structure_in_r²SCAN": {"shape": "One B lies on a 4-fold site of Si, with 4 C at 1.60 to 1.98 Å. One B lies 0.44 Å from a 4-fold site of Si, with 3 C at 1.63 to 1.64 Å. Those two atoms are 3.37 Å apart. The site of Si that holds B is of kind 2 of 2, which has 4 C at 1.89 to 1.90 Å in the perfect crystal. The site of Si that holds B is of kind 2 of 2, which has 4 C at 1.89 to 1.90 Å in the perfect crystal.", "largest_force_eV_per_Å": 0.02, "triplet_above_the_closed_shell_at_this_structure_and_k_point_eV": 0.96, "nearest_and_most_shifted_atoms": {"columns": "atom, x, y and z (Å from the defect's middle), Bader charge (e), and initial-state shift (eV; B 1s, C 1s and Si 2p) from its own site in the perfect crystal, or for one of the defect's own atoms from its reference", "rows": ["B1 0.792 -1.487 -0.041 +1.71 +0.39", "B2 -0.792 1.487 0.041 +1.78 +0.88", "C3 -0.593 -1.130 -0.758 -1.91 +1.47", "C4 0.612 1.913 -0.676 -2.60 +0.21", "C5 -0.796 1.132 1.645 -2.60 +0.19", "C6 -2.209 1.921 -0.671 -2.59 +0.31", "C7 2.186 -0.761 -0.685 -2.58 -0.07", "C8 0.758 -1.578 1.669 -2.58 -0.07", "C9 0.703 -3.336 -0.742 -2.24 +0.79", "Si10 0.730 3.740 -0.094 +2.70 +0.09", "Si11 -2.322 3.757 -0.088 +2.69 +0.15", "Si12 0.741 1.962 2.395 +2.73 -0.06", "Si13 -2.331 1.964 2.399 +2.72 -0.02", "Si14 2.204 1.037 -0.081 +2.69 -0.08", "Si15 -0.769 -0.680 2.314 +2.69 +0.09", "Si16 2.271 -0.714 2.392 +2.73 -0.16", "C17 -2.297 0.159 -3.204 -2.71 +0.17", "C18 -3.820 -0.719 -0.726 -2.71 +0.17", "C19 -3.879 4.636 -0.731 -2.69 +0.23"]}, "references": {"B_Si(-1)": "One B lies on a 4-fold site of Si, with 4 C at 1.77 to 1.78 Å. The site of Si that holds B is of kind 2 of 2, which has 4 C at 1.89 to 1.90 Å in the perfect crystal."}, "primitive_cell_Å": ["3.0779 0.0000 0.0000", "-1.5390 2.6655 0.0000", "0.0000 0.0000 10.0772"], "supercell_matrix": [[0, 4, 0], [2, -1, -1], [-5, -2, 0]], "nearest_image_Å": 12.3}, "run_times": ["r²SCAN relaxation in VASP, with core levels and a triplet's single point, 2 runs (160 atoms): 277 to 456 s each on 16 vCPUs (AMD EPYC).", "r²SCAN relaxation of the perfect cell in VASP, with core levels and Bader charges (160 atoms): 369 s on 16 vCPUs (AMD EPYC).", "r²SCAN single point in VASP, and its Bader charges in critic2, 3 runs (160 atoms): 209 to 231 s each on 16 vCPUs (AMD EPYC).", "r²SCAN single points without a core hole and with each, in VASP, from a semilocal warm-up, 3 runs (160 atoms): 444 to 752 s each on 16 vCPUs (AMD EPYC, Intel Xeon).", "HSE06 single point without a core hole, in VASP, from a semilocal warm-up, 3 runs (160 atoms): 400 to 651 s each on 16 vCPUs (AMD EPYC).", "HSE06 single point with a core hole, in VASP, from a semilocal warm-up, 5 runs (160 atoms): 476 to 755 s each on 16 vCPUs (AMD EPYC, Intel Xeon).", "PBEsol single points without a core hole and with each, in VASP, from a semilocal warm-up, 3 runs (160 atoms): 192 to 336 s each on 16 vCPUs (AMD EPYC, Intel Xeon).", "PBEsol single point without a core hole, in VASP, from a semilocal warm-up (160 atoms): 72 s on 16 vCPUs (AMD EPYC)."]}